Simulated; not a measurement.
{"formula": "AgMgF3", "space_group": "Pnma", "property": "phonon spectrum", "method": {"name": "harmonic phonons by finite displacements in r²SCAN", "program": "The DFT code for the forces and phonopy 4.13 for the interpolation, with our own scripts for the force constants and sums", "known_error": "In our tests of r²SCAN on insulators without moments, the highest optical frequency at Γ, without any longitudinal shift, was typically 1.3% from the measured one (91 crystals) and the entropy at 298 K 1.2% (62), with nine in ten within about 6 and 4%, but one soft polar mode was 30% too low."}, "notes": ["The force constants are from frozen waves at 8 distinct wavevectors, on a superlattice that is at least 11 Å across.", "The LO–TO splitting is from Born charges and ε∞ found by perturbation theory with r²SCAN.", "The optical frequencies at Γ are without the shift of the longitudinal modes.", "The sums over the modes are given whether or not the crystal survives to each temperature, and leave out anharmonicity and thermal expansion.", "An instability between the calculated wavevectors could be missed, as could a weak one to a uniform strain.", "The Debye temperature is that of a Debye spectrum with the same mean frequency, and can lie far from the usual one, which rests on the sound waves.", "The dispersion's lines are in the reciprocal axes of the conventional cell, and run from Γ up to the wave that doubles the primitive cell. A point with * is interpolated, which is least sure for the lowest branches, and can make a real mode imaginary. At ζ = 0 the longitudinal modes have their shift for that direction.", "Wavevectors q are in the reciprocal axes of the conventional cell.", "The remaining notes are on the crystal's structure and ground state.", "r²SCAN puts Cu's and Ag's filled d levels too high, so such a compound's gap is typically 1 to 2 eV too narrow, and can close."], "values": {"has_imaginary_modes": false, "highest_frequency_cm-1": 565, "optical_frequencies_at_gamma_cm-1": [24, 39, 54, 61, 70, 76, 76, 78, 83, 88, 100, 104, 105, 106, 122, 127, 136, 160, 161, 180, 182, 182, 183, 191, 200, 200, 230, 236, 236, 243, 252, 256, 265, 270, 273, 278, 286, 295, 317, 365, 366, 367, 383, 387, 389, 398, 406, 440, 461, 477, 482, 485, 485, 489, 491, 494, 499], "highest_longitudinal_frequency_at_gamma_cm-1": 565, "frequencies_at_zone_boundary_cm-1": {"q = (0, 1/2, 0)": [35, 35, 51, 51, 61, 61, 70, 70, 77, 77, 78, 78, 93, 93, 100, 100, 119, 119, 134, 134, 160, 160, 168, 168, 187, 187, 210, 210, 225, 225, 250, 250, 252, 252, 270, 270, 275, 275, 284, 284, 301, 301, 361, 361, 366, 366, 391, 391, 404, 404, 428, 428, 483, 483, 492, 492, 507, 507, 532, 532], "q = (0, 0, 1/2)": [50, 50, 62, 62, 68, 68, 72, 72, 72, 72, 88, 88, 108, 108, 110, 110, 131, 131, 145, 145, 152, 152, 177, 177, 181, 181, 219, 219, 224, 224, 245, 245, 256, 256, 257, 257, 282, 282, 294, 294, 306, 306, 308, 308, 373, 373, 401, 401, 417, 417, 447, 447, 449, 449, 486, 486, 515, 515, 533, 533], "q = (0, 1/2, 1/2)": [52, 52, 62, 62, 66, 66, 68, 68, 72, 72, 85, 85, 111, 111, 116, 116, 128, 128, 130, 130, 167, 167, 176, 176, 214, 214, 219, 219, 229, 229, 238, 238, 254, 254, 260, 260, 294, 294, 299, 299, 302, 302, 308, 308, 360, 360, 361, 361, 448, 448, 448, 448, 452, 452, 453, 453, 533, 533, 535, 535], "q = (1/2, 0, 0)": [59, 59, 60, 60, 68, 68, 74, 74, 77, 77, 89, 89, 117, 117, 119, 119, 138, 138, 139, 139, 158, 158, 190, 190, 195, 195, 219, 219, 221, 221, 239, 239, 249, 249, 270, 270, 275, 275, 289, 289, 299, 299, 325, 325, 359, 359, 400, 400, 414, 414, 452, 452, 454, 454, 486, 486, 513, 513, 529, 529], "q = (1/2, 1/2, 0)": [60, 60, 60, 60, 66, 66, 66, 66, 82, 82, 82, 82, 117, 117, 117, 117, 136, 136, 136, 136, 180, 180, 180, 180, 220, 220, 220, 220, 235, 235, 235, 235, 246, 246, 246, 246, 298, 298, 298, 298, 312, 312, 312, 312, 350, 350, 350, 350, 450, 450, 450, 450, 453, 453, 453, 453, 532, 532, 532, 532], "q = (1/2, 0, 1/2)": [62, 62, 64, 64, 65, 65, 70, 70, 76, 76, 78, 78, 122, 122, 122, 122, 128, 128, 173, 173, 186, 186, 192, 192, 196, 196, 204, 204, 210, 210, 215, 215, 230, 230, 249, 249, 249, 249, 264, 264, 314, 314, 367, 367, 398, 398, 402, 402, 443, 443, 460, 460, 473, 473, 484, 484, 487, 487, 487, 487], "q = (1/2, 1/2, 1/2)": [66, 66, 66, 66, 68, 68, 68, 68, 76, 76, 76, 76, 125, 125, 125, 125, 164, 164, 164, 164, 170, 170, 170, 170, 202, 202, 202, 202, 216, 216, 216, 216, 241, 241, 241, 241, 285, 285, 285, 285, 309, 309, 309, 309, 411, 411, 411, 411, 430, 430, 430, 430, 486, 486, 486, 486, 495, 495, 495, 495]}, "dispersion_cm-1": {"(ζ, 0, 0)": {"ζ = 0": [0, 0, 0, 24, 39, 54, 61, 70, 76, 76, 78, 86, 88, 100, 104, 105, 122, 127, 132, 136, 161, 162, 180, 182, 182, 183, 191, 200, 200, 231, 236, 236, 243, 253, 257, 270, 273, 278, 286, 295, 317, 339, 365, 366, 367, 383, 387, 389, 398, 406, 440, 461, 477, 482, 485, 489, 491, 494, 499, 558], "ζ = 1/4*": [32, 38, 54, 62, 63, 64, 71, 73, 76, 81, 82, 85, 90, 99, 107, 117, 134, 135, 144, 154, 158, 158, 174, 179, 185, 186, 187, 199, 223, 228, 232, 252, 256, 258, 259, 266, 266, 274, 289, 294, 300, 333, 342, 344, 355, 380, 388, 394, 417, 420, 421, 446, 480, 483, 485, 488, 497, 500, 507, 551], "ζ = 1/2": [59, 59, 60, 60, 68, 68, 74, 74, 77, 77, 89, 89, 117, 117, 119, 119, 138, 138, 139, 139, 158, 158, 190, 190, 195, 195, 219, 219, 221, 221, 239, 239, 249, 249, 270, 270, 275, 275, 289, 289, 299, 299, 325, 325, 359, 359, 400, 400, 414, 414, 452, 452, 454, 454, 486, 486, 513, 513, 529, 529]}, "(0, ζ, 0)": {"ζ = 0": [0, 0, 0, 24, 39, 54, 61, 70, 76, 76, 78, 83, 88, 100, 104, 106, 114, 127, 136, 140, 161, 161, 180, 182, 182, 183, 191, 200, 200, 230, 236, 236, 243, 253, 257, 265, 273, 278, 286, 295, 317, 339, 365, 366, 367, 383, 387, 396, 398, 406, 440, 461, 477, 482, 485, 485, 491, 494, 499, 561], "ζ = 1/4*": [26, 27, 28, 52, 52, 57, 63, 70, 73, 73, 77, 82, 84, 96, 97, 112, 117, 130, 135, 142, 149, 159, 167, 181, 184, 186, 188, 215, 224, 229, 233, 240, 242, 258, 261, 262, 268, 281, 287, 290, 313, 336, 344, 366, 367, 386, 393, 395, 398, 405, 413, 455, 483, 484, 491, 493, 497, 500, 503, 554], "ζ = 1/2": [35, 35, 51, 51, 61, 61, 70, 70, 77, 77, 78, 78, 93, 93, 100, 100, 119, 119, 134, 134, 160, 160, 168, 168, 187, 187, 210, 210, 225, 225, 250, 250, 252, 252, 270, 270, 275, 275, 284, 284, 301, 301, 361, 361, 366, 366, 391, 391, 404, 404, 428, 428, 483, 483, 492, 492, 507, 507, 532, 532]}, "(0, 0, ζ)": {"ζ = 0": [0, 0, 0, 24, 39, 54, 61, 70, 76, 76, 78, 83, 88, 100, 104, 105, 106, 122, 127, 153, 161, 161, 180, 182, 182, 183, 191, 200, 200, 230, 236, 236, 243, 253, 257, 265, 270, 273, 278, 295, 317, 354, 365, 366, 367, 383, 389, 398, 399, 406, 440, 461, 477, 482, 485, 485, 489, 491, 499, 565], "ζ = 1/4*": [28, 38, 49, 65, 65, 67, 67, 70, 73, 76, 80, 84, 90, 95, 103, 109, 120, 131, 143, 147, 155, 156, 170, 174, 182, 187, 196, 209, 215, 229, 235, 243, 246, 256, 260, 271, 274, 275, 278, 298, 299, 329, 344, 347, 360, 391, 391, 402, 413, 418, 423, 445, 473, 475, 485, 488, 500, 506, 508, 557], "ζ = 1/2": [50, 50, 62, 62, 68, 68, 72, 72, 72, 72, 88, 88, 108, 108, 110, 110, 131, 131, 145, 145, 152, 152, 177, 177, 181, 181, 219, 219, 224, 224, 245, 245, 256, 256, 257, 257, 282, 282, 294, 294, 306, 306, 308, 308, 373, 373, 401, 401, 417, 417, 447, 447, 449, 449, 486, 486, 515, 515, 533, 533]}}, "density_of_states": {"bin_width_cm-1": 40, "percent_of_modes": [1, 17, 8, 10, 9, 9, 11, 7, 3, 5, 5, 6, 7, 2, 0]}, "mean_frequency_cm-1": 248, "mean_frequency_by_element_cm-1": {"Ag": 82, "Mg": 349, "F": 269}, "debye_temperature_of_the_mean_frequency_K": 476, "widest_gap_cm-1": 0, "zero_point_energy_meV_per_atom": 46.1, "vibrational_free_energy_meV_per_atom": {"50 K": 46, "100 K": 42, "200 K": 28, "298 K": 3, "600 K": -111, "1000 K": -320}, "vibrational_entropy_J_per_K_mol_atoms": {"50 K": 3.1, "100 K": 9.0, "200 K": 19.6, "298 K": 27.6, "600 K": 43.7, "1000 K": 56.2}, "isochoric_heat_capacity_J_per_K_mol_atoms": {"50 K": 5.6, "100 K": 11.7, "200 K": 18.7, "298 K": 21.6, "600 K": 24.0, "1000 K": 24.6}, "isochoric_specific_heat_at_298_K_J_per_g_K": 0.57, "mean_on_site_force_constant_N_per_m": {"Ag": 53, "Mg": 195, "F": 101}, "rms_displacement_along_one_axis_at_298_K_Å": {"Ag": 0.119, "Mg": 0.081, "F": 0.123}, "rms_displacement_along_one_axis_at_0_K_Å": {"Ag": 0.047, "Mg": 0.049, "F": 0.067}, "rms_displacement_by_axis_at_298_K_Å": {"Ag": {"a": 0.126, "b": 0.121, "c": 0.11}, "Mg": {"a": 0.082, "b": 0.081, "c": 0.081}, "F": {"a": 0.13, "b": 0.121, "c": 0.117}}}, "structure": {"cell": {"a": 5.539, "b": 7.773, "c": 5.53}, "sites": [["Ag", "4c", 0.015, 0.25, 0.5044], ["Mg", "4a", 0, 0, 0], ["F", "4c", 0.4925, 0.25, 0.4299], ["F", "8d", 0.2307, 0.5364, 0.2694]], "relaxed_in": "r²SCAN", "starting_structure": "a calculated one from the Alexandria database"}, "ground_state": {"method": "r²SCAN", "program": "dft", "energy_above_hull_meV_per_atom": 0, "magnetic_order": "none"}, "notes_on_the_results": {"notes": ["The zone's boundary is listed only where a wave doubles the cell. The softest mode there has 52% of its kinetic energy on Ag and 47% on F. F moves furthest.", "The spectrum has no gap wider than 6 cm⁻¹."]}, "run_times": {"this_property": ["r²SCAN single point, 21 runs (20 atoms, 64 k-points): 20 to 36 s each on 4 vCPUs (AMD EPYC), summing to 11 min.", "r²SCAN single point, 60 runs (40 atoms, 32 k-points): 16 to 41 s each on 16 vCPUs (AMD EPYC), summing to 22 min.", "r²SCAN DFPT permittivity and Born charges with their ground state (20 atoms, 72 k-points, further k-points of its own for the field's response): 37 s on 16 vCPUs (AMD EPYC).", "phonopy, phonon spectrum and thermal properties from given force constants (20 atoms): 4 s on 4 vCPUs (AMD EPYC).", "phonopy, phonon density of states from given force constants (20 atoms): 2 s on 4 vCPUs (AMD EPYC).", "phonopy, phonon dispersion from given force constants (20 atoms): 2 s on 4 vCPUs (AMD EPYC).", "Together these used 6.8 vCPU-hours."]}}